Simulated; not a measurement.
{"series": "Binding of C₃H₄N₂, to give Au(III) with n × imidazole, at a net charge of +3", "what_changes": "the number of ligands, n", "about": "These values are gathered from the members' own records, and the series may have further members that aren't given here. A pair of members is compared in the methods that have both. The methods disagree on it if two put it in opposite orders, each by more than any stated margin, and it's otherwise too close to tell if one is within that margin. Signs are counted likewise. A percentage is null where the mean size is within the margin. Agreement between methods doesn't show that they're right.", "quantities": [{"quantity": "log₁₀ K of binding, with 12 outer waters", "methods_and_checks": ["Single points in def2-TZVPD and SMD water, with any CCSD(T) in a local approximation (DLPNO) and near its basis limit, on B3LYP-D4's structures and vibrations of the lowest forms that a learned potential proposed, at 25 °C. Any CCSD(T) has ωB97M-V's outer waters. All methods share their arrangements, which scatter by about 6 kJ/mol a solute, so small differences between members may be chance. Against 553 binding constants that were measured, or follow from measured constants, ωB97M-V's values with 12 outer waters were 2.5 powers of ten off on average (50% of their mean size), with a mean error of +1.8. The other methods' average misses were: PBE0-D3(BJ) 3.3, r²SCAN-D4 2.9, CCSD(T) 2.5 (on 131). Between like-charged cases that differ only in the ion or the ligand, the 2741 changes were off by 67% of their measured mean size, and 92% of the 1754 of a power of ten or more had the right sign. Within one oxidation state, the 2708 changes were off by 67% of their measured mean size, and 92% of the 1736 of a power of ten or more had the right sign. The check of ωB97M-V, whose marks were 2 powers of ten, 50% and 85%, was missed."], "members": [{"member": "n = 1", "note": "[Au(H₂O)₄]³⁺ + C₃H₄N₂ ⇌ [Au(C₃H₄N₂)(H₂O)₃]³⁺ + H₂O.", "ωB97M-V": 13.2, "PBE0-D3(BJ)": 13.4, "r²SCAN-D4": 12.8, "CCSD(T)": 14.6}, {"member": "n = 2", "note": "[Au(C₃H₄N₂)(H₂O)₃]³⁺ + C₃H₄N₂ ⇌ [Au(C₃H₄N₂)₂(H₂O)₂]³⁺ + H₂O.", "ωB97M-V": 11.3, "PBE0-D3(BJ)": 10.4, "r²SCAN-D4": 8.5, "CCSD(T)": 13.0}], "agreement": {"margin": 0.5, "all methods": {"on_each_member's_sign": {"agree": 2, "disagree": 0}, "on_each_pair's_order": {"agree": 1, "disagree": 0}}, "PBE0-D3(BJ) against ωB97M-V": {"on_each_member's_sign": {"agree": 2, "disagree": 0}, "on_each_pair's_order": {"agree": 1, "disagree": 0}, "mean_difference": -0.35, "mean_absolute_difference_as_percent_of_the_mean_size": 4.5, "mean_absolute_difference_in_changes_between_members_as_percent_of_their_mean_size": 57.9}, "r²SCAN-D4 against ωB97M-V": {"on_each_member's_sign": {"agree": 2, "disagree": 0}, "on_each_pair's_order": {"agree": 1, "disagree": 0}, "mean_difference": -1.6, "mean_absolute_difference_as_percent_of_the_mean_size": 13.1, "mean_absolute_difference_in_changes_between_members_as_percent_of_their_mean_size": 126.3}, "CCSD(T) against ωB97M-V": {"on_each_member's_sign": {"agree": 2, "disagree": 0}, "on_each_pair's_order": {"agree": 1, "disagree": 0}, "mean_difference": 1.55, "mean_absolute_difference_as_percent_of_the_mean_size": 12.7, "mean_absolute_difference_in_changes_between_members_as_percent_of_their_mean_size": 15.8}}}, {"quantity": "log₁₀ K of binding, with no outer waters", "methods_and_checks": ["Single points in def2-TZVPD and SMD water, with any CCSD(T) in a local approximation (DLPNO) and near its basis limit, on B3LYP-D4's structures and vibrations of the lowest forms that a learned potential proposed, at 25 °C. Each species' form was chosen by ωB97M-V, allowing for outer waters, and so needn't be its lowest without them, or in another method. Against 553 binding constants that were measured, or follow from measured constants, ωB97M-V's values with no outer waters were 9.3 powers of ten off on average (185% of their mean size), with a mean error of +9.3. The other methods' average misses were: PBE0-D3(BJ) 10.0, r²SCAN-D4 10.1, LC-ωPBE-D3(BJ) 10.4, CCSD(T) 9.1 (on 188). Between like-charged cases that differ only in the ion or the ligand, the 2741 changes were off by 121% of their measured mean size, and 93% of the 1754 of a power of ten or more had the right sign. Within one oxidation state, the 2708 changes were off by 120% of their measured mean size, and 93% of the 1736 of a power of ten or more had the right sign. The check of ωB97M-V, whose marks were 2 powers of ten, 50% and 85%, was missed."], "members": [{"member": "n = 1", "note": "[Au(H₂O)₄]³⁺ + C₃H₄N₂ ⇌ [Au(C₃H₄N₂)(H₂O)₃]³⁺ + H₂O.", "ωB97M-V": 20.8, "PBE0-D3(BJ)": 21.9, "r²SCAN-D4": 20.8, "LC-ωPBE-D3(BJ)": 22.6, "CCSD(T)": 22.2}, {"member": "n = 2", "note": "[Au(C₃H₄N₂)(H₂O)₃]³⁺ + C₃H₄N₂ ⇌ [Au(C₃H₄N₂)₂(H₂O)₂]³⁺ + H₂O.", "ωB97M-V": 19.9, "PBE0-D3(BJ)": 20.9, "r²SCAN-D4": 19.8, "LC-ωPBE-D3(BJ)": 21.7, "CCSD(T)": 21.6}], "agreement": {"margin": 0.5, "all methods": {"on_each_member's_sign": {"agree": 2, "disagree": 0}, "on_each_pair's_order": {"agree": 1, "disagree": 0}}, "PBE0-D3(BJ) against ωB97M-V": {"on_each_member's_sign": {"agree": 2, "disagree": 0}, "on_each_pair's_order": {"agree": 1, "disagree": 0}, "mean_difference": 1.05, "mean_absolute_difference_as_percent_of_the_mean_size": 5.2, "mean_absolute_difference_in_changes_between_members_as_percent_of_their_mean_size": 11.1}, "r²SCAN-D4 against ωB97M-V": {"on_each_member's_sign": {"agree": 2, "disagree": 0}, "on_each_pair's_order": {"agree": 1, "disagree": 0}, "mean_difference": -0.05, "mean_absolute_difference_as_percent_of_the_mean_size": 0.2, "mean_absolute_difference_in_changes_between_members_as_percent_of_their_mean_size": 11.1}, "LC-ωPBE-D3(BJ) against ωB97M-V": {"on_each_member's_sign": {"agree": 2, "disagree": 0}, "on_each_pair's_order": {"agree": 1, "disagree": 0}, "mean_difference": 1.8, "mean_absolute_difference_as_percent_of_the_mean_size": 8.8, "mean_absolute_difference_in_changes_between_members_as_percent_of_their_mean_size": 0.0}, "CCSD(T) against ωB97M-V": {"on_each_member's_sign": {"agree": 2, "disagree": 0}, "on_each_pair's_order": {"agree": 1, "disagree": 0}, "mean_difference": 1.55, "mean_absolute_difference_as_percent_of_the_mean_size": 7.6, "mean_absolute_difference_in_changes_between_members_as_percent_of_their_mean_size": 33.3}}}, {"quantity": "the product's shortest bond from the centre to that ligand, in Å", "methods_and_checks": ["B3LYP-D4 in C-PCM water, with no outer waters. Each species' form was chosen by ωB97M-V, allowing for outer waters, and so needn't be its lowest without them, or in another method."], "members": [{"member": "n = 1", "note": "In [Au(C₃H₄N₂)(H₂O)₃]³⁺.", "B3LYP-D4": 1.975}, {"member": "n = 2", "note": "In [Au(C₃H₄N₂)₂(H₂O)₂]³⁺.", "B3LYP-D4": 1.977}]}]}